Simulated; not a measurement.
{"material": "amorphous W₇₈Ti₂₂", "nominal_atomic_percent": {"Ti": 22.0, "W": 78.0}, "how_its_cells_were_made": "The learned potential PET-MAD-S 1.6 cooled 6 melts of about 100 atoms (starting temperature 2900 to 3200 K) at 23 to 76 K/ps, with its pressure corrected to DFT's, to 45% of their starting temperature, and then to 300 K in a few ps. VASP, in r²SCAN at one k-point, without spin, then relaxed each glass's atoms and volume at 0 K. So fast a quench leaves more disorder than a real glass has, and the composition may really crystallise or unmix.", "cell": "Number 4 of 6. One cell's values scatter about the glass's.", "atoms_in_the_cell": {"Ti": 22, "W": 78}, "structure": {"method": "A learned potential's quench, relaxed in r²SCAN by VASP.", "cubic_cell_side_angstrom": 11.826, "positions_angstrom": {"Ti": [[2.77, 6.75, 3.33], [1.22, 0.75, 10.96], [3.94, 11.64, 3.18], [0.39, 8.2, 3.97], [0.1, 3.89, 7.31], [2.5, 5.52, 8.05], [5.81, 2.24, 9.09], [10.82, 8.76, 9.05], [7.01, 4.74, 9.92], [2.48, 1.63, 8.3], [5.94, 10.14, 1.38], [9.33, 8.56, 6.94], [2.53, 7.85, 5.93], [4.63, 2.44, 4.03], [3.27, 0.62, 5.78], [7.99, 9.98, 9.35], [5.54, 7.46, 1.6], [5.86, 11.35, 10.6], [8.79, 3.72, 11.78], [9.93, 3.82, 9.29], [1.46, 10.43, 1.95], [6.01, 0.03, 5.07]], "W": [[0.87, 9.44, 11.1], [6.28, 4.49, 5.16], [2.06, 8.32, 8.84], [1.07, 3.73, 9.77], [0.3, 0.78, 6.34], [7.55, 6.71, 5.94], [1.09, 7.69, 1.17], [3.63, 11.37, 0.59], [2.6, 10.46, 7.32], [2.0, 1.44, 1.52], [8.91, 4.12, 5.04], [0.45, 5.47, 2.61], [10.69, 9.63, 1.78], [5.98, 4.88, 0.47], [10.5, 11.24, 10.71], [6.91, 9.46, 6.57], [7.54, 1.95, 4.76], [1.95, 10.36, 4.71], [3.11, 10.89, 9.93], [11.15, 10.8, 4.07], [7.06, 7.23, 8.49], [0.15, 7.1, 6.99], [6.28, 0.89, 2.18], [8.21, 6.2, 0.7], [4.93, 5.04, 2.96], [8.5, 1.32, 9.97], [11.37, 1.6, 8.9], [3.71, 1.71, 10.78], [3.41, 5.8, 0.95], [3.98, 4.23, 10.36], [9.64, 4.49, 2.53], [2.3, 2.99, 5.82], [4.57, 6.75, 10.07], [8.47, 11.27, 2.96], [6.6, 9.32, 3.89], [9.25, 8.69, 4.28], [11.82, 9.68, 6.51], [4.75, 7.35, 7.26], [8.82, 1.6, 1.49], [0.64, 11.01, 8.85], [9.69, 2.12, 6.86], [8.96, 11.24, 5.59], [5.19, 4.81, 7.96], [7.43, 0.72, 7.45], [9.5, 5.77, 7.52], [1.24, 5.55, 5.24], [11.15, 5.3, 11.78], [2.38, 3.81, 3.21], [11.66, 6.11, 9.31], [11.61, 2.88, 2.04], [3.76, 8.79, 11.67], [8.13, 8.67, 1.74], [8.27, 10.93, 0.16], [1.77, 3.85, 0.39], [6.43, 2.1, 11.64], [11.53, 3.5, 4.68], [6.8, 8.32, 11.08], [5.01, 11.66, 7.85], [9.07, 6.44, 10.05], [3.68, 9.09, 2.93], [4.49, 9.81, 5.69], [1.89, 6.41, 10.82], [4.33, 2.8, 1.31], [7.65, 6.3, 3.31], [11.01, 2.36, 11.38], [10.12, 8.28, 11.51], [5.2, 7.24, 4.59], [10.36, 6.23, 4.86], [9.9, 11.28, 8.01], [5.0, 9.22, 9.0], [7.1, 3.48, 2.51], [1.16, 1.11, 3.9], [5.15, 2.35, 6.58], [10.14, 1.51, 4.02], [7.63, 3.67, 7.39], [10.3, 7.08, 2.18], [3.81, 5.12, 5.51], [11.12, 0.31, 1.54]]}}, "density": {"method": "The volume that VASP's r²SCAN gave after the learned potential's quench.", "known_error": "Against 31 measured amorphous metals it was 3% high on average, and its root-mean-square error in a change was 9%.", "g_per_cm3": 15.5}, "resistivity": {"method": "Calculated by the Kubo–Greenwood formula, in r²SCAN without spin, by our plane-wave PAW DFT code, at 500 eV on a shifted 3×3×3 mesh. The formula's delta function is broadened to a half-width of 0.1 eV at 1/e of its height. The conductivity is averaged over the axes. The structure is VASP's relaxed one, with no thermal motion, so the temperature enters only by the Fermi function. Spin–orbit coupling, localisation beyond the cell, and a real sample's impurities, voids and surfaces are left out.", "known_error": "It narrowly missed our bar on 93 measured amorphous metals with under 40% of Mn, Fe and Co. It was about 10% low on average, and the root-mean-square error of the logarithm was 26% (32% among films), against 53% for one constant. By a split made afterwards, the 71 that are based on transition metals give 21% against 28%, with 83% of clearly different pairs in the right order, where our bar is 85%. All ten that measure over 300 µΩ cm came out at 0.4 to 0.7 of that. Only one of the 93 held nitrogen, and none was a boride or phosphide of an early transition metal.", "cautions": ["Some of these results are doubtful; see the notes after them."], "at_300_k_microohm_cm": 161.0, "at_other_broadenings_microohm_cm": {"0.05 eV": 165.0, "0.2 eV": 152.0, "0.4 eV": 141.0}, "notes_on_the_results": {"cautions": ["In this cell, the program found no broadening at which the conductivity is level at 300 K.", "Among the checked alloys that were calculated at 100 to 200 µΩ cm, one constant did as well as this method (22%), so a small difference from another such alloy may not be real."]}}, "density_of_states": {"method": "Our sums over the same levels, in r²SCAN without spin, by our plane-wave PAW DFT code, each broadened by exp(−x²/s²) with s = 0.15 eV, and counting both spins.", "known_error": "It wasn't checked against measurements. A measured Sommerfeld coefficient is larger than the bare one, by the electrons' coupling to vibrations and spins.", "at_the_fermi_level_per_ev_and_atom": 0.76}, "run_times": ["r²SCAN ground state and Kubo–Greenwood sums in our DFT code (100 atoms): 332 s on 16 vCPUs (AMD EPYC)."]}